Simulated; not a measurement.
{"formula": "SnRuSbO6", "space_group": "P4_2nm", "property": "band gap", "method": {"name": "HSE06, without phonons or spin–orbit coupling", "program": "dft", "known_error": "In our one test on a magnet of a 4d or 5d metal HSE06's gap was about 2 eV wider than the measured one, and in 44 magnetic insulators of 3d metals it missed by 0.7 eV on average."}, "notes": ["Whether the gap is direct is judged in the zone of the magnetic cell, which is twice as large as the crystal's primitive cell and folds its bands.", "Spin–orbit coupling, which is left out, may change this gap.", "An atomic sphere holds only a third to three quarters of a 4d or 5d ion's spin.", "The remaining notes are on the crystal's structure and ground state.", "The magnetic orders were compared without spin–orbit coupling, which is strong on Ru, and can change which is lowest.", "r²SCAN can choose the wrong magnetic order, or give one to a crystal that really has none."], "caution": "Some of these results are doubtful; see the notes after them.", "values": {"band_gap_eV": 1.6, "gap_type": "indirect, but nearly direct", "least_direct_gap_eV": 1.63, "band_gap_with_spin_orbit_eV": null, "sizes_of_the_largest_moments_within_atomic_spheres_μB": {"Ru": 0.66}}, "structure": {"cell": {"a": 4.674, "c": 9.517}, "sites": [["Sn", "2a", 0, 0, 0], ["Ru", "2a", 0, 0, 0.3327], ["Sb", "2a", 0, 0, 0.6664], ["O", "4c", 0.1898, 0.1898, 0.5029], ["O", "4c", 0.1976, 0.1976, 0.1663], ["O", "4c", 0.1947, 0.1947, 0.8294]], "relaxed_in": "r²SCAN", "starting_structure": "a calculated one from the Alexandria database"}, "ground_state": {"method": "r²SCAN", "program": "dft", "energy_above_hull_meV_per_atom": 19, "band_gap_eV": 0.37, "band_gap_with_spin_orbit_eV": 0.37, "magnetic_order": "antiferromagnetic", "kind_of_order_is_decided_in_this_method": false}, "notes_on_the_results": {"notes": ["HSE06 can hold up moments and open a false gap in a compound of a 4d or 5d metal that is really a metal, as many ruthenates and molybdates are.", "HSE06 with spin–orbit coupling isn't set up here for magnets. The change that the coupling makes in r²SCAN would leave a gap of 1.61 eV, but what it does to this partly filled shell there needn't hold in HSE06.", "The remaining notes are on the crystal's structure and ground state.", "The magnetic order is undecided, since the lowest states are too close to rank with confidence.", "The gap depends on the order: in r²SCAN and on the same k-points, another state, with a net moment of 1.0 μB per formula unit, has a gap that is 0.15 eV narrower.", "The ground state's band edges weren't searched for again with spin–orbit coupling, so its gap with that may be too wide."]}, "run_times": {"this_property": ["HSE06 single point with band energies (36 atoms, 45 k-points, bands at 7 k-points, spin-polarised): 2.5 min on 32 vCPUs (AMD EPYC)."]}}